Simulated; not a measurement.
{"material": "Sr₅Si₃ on InGaAs₂(110)", "family": "metallic compounds on III–V and II–VI semiconductors", "design": {"semiconductor": "InGaAs2", "face": "(110)", "contact": "Sr5Si3"}, "name": "Sr₅Si₃ on InGaAs₂(110)", "semiconductor": "InGaAs2", "semiconductor_face": "(110)", "contact": "Sr5Si3", "contact_structure": "relaxed from COD 8101453", "contact_space_group": "I4/mcm", "spin": "none, so any magnetic order is left out", "terminating_element": null, "segregated_element": null, "method": "Periodic cells of alternating semiconductor and contact, each with two interfaces and its own orientation of the contact, which takes the strain. The learned potential PET-MAD chose each cell's endings and arrangement. Our DFT code then relaxed all but the semiconductor's middle in r²SCAN (with that build's own PAW datasets, at 480 eV). That build's own runs of the bulk crystals set its energies and levels against tables of the crystals' lattices, energies of formation and HSE06 band edges. Those tables and the comparison with measurements were made beforehand, with older builds of our DFT code. A barrier joins r²SCAN's Fermi level to the bulk's HSE06 band edges through the electrostatic potential in that middle, with spin–orbit coupling in the valence edge. It and the interface energy are means of the cell's two interfaces. The interface energy is against the bulk semiconductor and the strained contact, whose strain energy is the learned potential's, at the chemical potentials given, which are in the middle of any range that is left free, and against the pure element for any added atoms. That with no reservoir has each cell at the potentials that favour it least, of those that the two crystals allow with the difference between the two mixed elements held as given. A relaxation has settled once its forces are under 0.12 eV/Å and the next step promises under 0.03 eV, or once they are under 0.35 eV/Å and two steps have gained under 0.03 eV.", "check_against_measurements": {"summary": "This method failed its comparison with measurements on such contacts. Against 47 published barriers of cleanly laid contacts on III–V crystals, nearly all pure metals and two on an antimony-covered face, it was 0.30 eV off (root mean square), and 0.19 eV too low on average. The difference between two contacts on one crystal was 0.22 eV off, which is worse than the 0.17 eV of predicting none, though the difference between two semiconductors under one metal did beat that. These compounds, the ordered alloys and interface energies are unchecked. So these values are this method's, and aren't known to be a real contact's.", "properties": {}}, "notes": ["arsenic's chemical potential is against its layers as r²SCAN relaxed them, which lie much further apart than in grey arsenic", "every interface is clean and at 0 K; the search lets the outer 3 to 4 Å of each crystal mix, which for a reactive metal can take up most or all of the contact, as that may be only 11 Å thick", "the search is short and can miss the lowest arrangement, and the barriers have no image lowering or band bending", "the k-mesh is shifted to leave out the zone's centre, so states at a band's very edge aren't sampled; a negative barrier means that the Fermi level lies in the band, and its size is rough", "VASP supplied the band edges' small steps from the k-mesh to the true extrema, and the spin–orbit shift", "the two mixed elements' chemical potentials differ as the energies of formation of InAs and GaAs do, or as nearly as the contact allows", "InGaAs₂ is an ordered crystal, which stands for the alloy with equal parts"], "caution": "Some of these results are doubtful; see the notes after them.", "electron_barrier_eV": -0.09, "hole_barrier_eV": 0.61, "hse06_band_gap_eV": 0.52, "interface_energy_J_per_m2": -0.75, "interface_energy_with_no_reservoir_J_per_m2": -0.44, "values_are": "means over the cells", "cells_without_a_result": 0, "barrier_standard_error_eV": 0.2, "barrier_standard_error_is": "from the difference between a cell's two interfaces", "chemical_potentials_against_the_elements_eV": {"In": -0.36, "Ga": -0.49, "As": -0.36, "Sr": -0.39, "Si": -0.65}, "cells": [{"contact_face": "(110)", "contact_strains_percent": [5.2, 3.5], "area_angstrom2": 98.4, "formula": "As51Ga24In23Si15Sr31", "electron_barrier_eV": -0.09, "hole_barrier_eV": 0.61, "interface_energy_J_per_m2": -0.75, "rough_electron_barriers_at_the_semiconductors_upper_and_lower_faces_from_the_field_in_its_middle_eV": [0.11, -0.29], "k_mesh": [4, 4, 1], "largest_force_eV_per_angstrom": 0.101, "relaxation_settled": true, "thickest_mixed_layer_angstrom": 2.5, "contact_atoms": 46, "contact_atoms_over_3.6_angstrom_from_the_semiconductors": 25, "structure_from_the_learned_potential": {"lattice_angstrom": [[8.308, 5.92, 0.0], [-8.308, 5.92, 0.0], [-2.389, -3.164, 42.053]], "species": ["Si", "Si", "Sr", "As", "As", "As", "Sr", "Sr", "Sr", "Sr", "As", "In", "Sr", "As", "As", "As", "Ga", "Ga", "Ga", "Ga", "As", "In", "As", "As", "As", "In", "In", "In", "Ga", "Ga", "Ga", "Ga", "As", "As", "As", "As", "As", "In", "As", "In", "As", "In", "As", "In", "Ga", "As", "Ga", "As", "Ga", "As", "Ga", "As", "As", "In", "As", "In", "As", "In", "As", "In", "Ga", "As", "Ga", "As", "Ga", "As", "Ga", "As", "As", "In", "As", "In", "As", "In", "As", "In", "Ga", "As", "Ga", "As", "Ga", "As", "Ga", "As", "As", "As", "As", "In", "In", "As", "In", "In", "Ga", "Ga", "As", "Ga", "As", "Ga", "As", "As", "In", "Sr", "In", "As", "As", "Sr", "Sr", "Sr", "As", "Sr", "Si", "As", "Si", "Sr", "Sr", "Sr", "Si", "Sr", "Si", "Sr", "Sr", "Si", "Sr", "Sr", "Sr", "Sr", "Si", "Si", "Si", "Sr", "Sr", "Si", "Si", "Sr", "Sr", "Sr", "Sr", "Si", "Sr", "Sr", "Sr", "Sr", "Si", "Si"], "cartesian_positions_angstrom": [[0.724, 7.832, -16.895], [-5.778, 7.486, -16.579], [4.714, 7.704, -15.951], [-1.863, 4.407, -15.307], [2.634, 3.586, -15.193], [-1.495, 11.346, -15.32], [-3.789, 7.067, -14.134], [1.306, 10.007, -14.701], [0.819, 5.984, -14.38], [0.1, 2.016, -14.092], [3.18, 7.77, -13.429], [-3.088, 3.729, -12.935], [4.941, 5.068, -12.757], [-5.965, 7.123, -11.776], [-2.015, 7.442, -11.621], [-1.811, 1.543, -11.587], [-3.889, 5.754, -11.205], [2.057, 7.278, -11.418], [-0.045, 6.003, -11.19], [-8.068, 6.329, -10.919], [4.088, 4.754, -9.61], [2.196, 2.96, -9.49], [0.012, 4.512, -9.292], [0.007, 10.48, -9.289], [-4.1, 4.498, -9.162], [-2.203, 8.975, -9.411], [2.109, 8.861, -9.351], [-2.04, 2.876, -9.3], [4.127, 5.85, -7.332], [0.012, 5.936, -7.246], [0.019, 11.858, -7.217], [-4.139, 5.974, -7.197], [-6.22, 7.321, -7.339], [-2.065, 7.337, -7.328], [6.218, 7.219, -7.242], [2.084, 7.282, -7.262], [-4.154, 4.557, -5.193], [2.077, 8.88, -5.193], [0.0, 10.478, -5.193], [-2.077, 8.88, -5.193], [0.0, 4.557, -5.193], [-2.077, 2.96, -5.193], [4.154, 4.557, -5.193], [2.077, 2.96, -5.193], [-4.154, 5.92, -3.116], [2.077, 7.283, -3.116], [-8.308, 5.92, -3.116], [-2.077, 7.283, -3.116], [0.0, 5.92, -3.116], [6.231, 7.283, -3.116], [4.154, 5.92, -3.116], [-6.231, 7.283, -3.116], [-4.154, 4.557, -1.038], [2.077, 8.88, -1.038], [0.0, 10.478, -1.038], [-2.077, 8.88, -1.038], [0.0, 4.557, -1.038], [-2.077, 2.96, -1.038], [4.154, 4.557, -1.038], [2.077, 2.96, -1.038], [-4.154, 5.92, 1.038], [2.077, 7.283, 1.038], [-8.308, 5.92, 1.038], [-2.077, 7.283, 1.038], [0.0, 5.92, 1.038], [6.231, 7.283, 1.038], [4.154, 5.92, 1.038], [-6.231, 7.283, 1.038], [-4.154, 4.557, 3.116], [2.077, 8.88, 3.116], [0.0, 10.478, 3.116], [-2.077, 8.88, 3.116], [0.0, 4.557, 3.116], [-2.077, 2.96, 3.116], [4.154, 4.557, 3.116], [2.077, 2.96, 3.116], [-4.154, 5.92, 5.193], [2.077, 7.283, 5.193], [-8.308, 5.92, 5.193], [-2.077, 7.283, 5.193], [0.0, 5.92, 5.193], [6.231, 7.283, 5.193], [4.154, 5.92, 5.193], [-6.231, 7.283, 5.193], [0.029, 10.401, 7.09], [0.011, 4.512, 7.201], [-4.159, 4.602, 7.369], [-2.112, 2.978, 7.246], [-2.134, 8.909, 7.251], [4.095, 4.603, 7.396], [2.134, 8.79, 7.344], [2.08, 2.828, 7.372], [0.011, 11.794, 9.064], [-0.34, 5.906, 9.2], [6.371, 7.449, 9.447], [-4.133, 5.984, 9.515], [-2.09, 7.563, 9.485], [4.531, 5.848, 9.554], [1.805, 7.341, 9.572], [-6.294, 7.234, 9.644], [0.127, 9.39, 10.366], [1.865, 4.253, 10.673], [-1.3, 4.125, 11.113], [-3.744, 4.873, 11.738], [4.523, 4.864, 11.856], [7.118, 6.378, 12.198], [3.279, 7.886, 12.393], [-2.224, 8.014, 12.634], [0.744, 9.474, 12.934], [-5.895, 6.602, 13.006], [0.164, 3.276, 13.182], [0.298, 5.724, 13.18], [0.095, 10.875, 14.658], [2.734, 4.542, 14.685], [-2.326, 4.68, 14.727], [0.534, 7.7, 15.535], [-3.953, 7.61, 15.767], [-0.271, 1.769, 15.855], [4.231, 7.705, 16.009], [-5.811, 4.758, 16.676], [-2.236, 10.511, 16.618], [0.136, 4.684, 17.364], [2.464, 6.813, 18.551], [-2.136, 6.853, 18.424], [-2.287, 2.511, 18.698], [2.491, 2.527, 18.428], [0.1, 9.397, 18.658], [0.099, 11.812, 18.68], [0.114, 4.653, 19.744], [-2.187, 10.656, 20.711], [-5.888, 4.645, 20.703], [-4.182, 7.666, 21.365], [4.143, 7.595, 21.448], [0.44, 1.693, 21.388], [0.162, 7.656, 21.33], [2.449, 4.69, 22.068], [-2.251, 4.639, 22.084], [0.12, 10.585, 23.091], [-5.933, 6.757, 24.68], [6.374, 6.922, 24.418], [-2.26, 8.3, 24.126], [2.428, 8.288, 24.281], [0.102, 3.528, 24.013], [0.069, 5.936, 24.088]]}, "structure_relaxed_in_r2scan": {"lattice_angstrom": [[8.308, 5.92, 0.0], [-8.308, 5.92, 0.0], [-2.387, -3.153, 42.089]], "species": ["Si", "Si", "Sr", "As", "As", "As", "Sr", "Sr", "Sr", "Sr", "As", "In", "Sr", "As", "As", "As", "Ga", "Ga", "Ga", "Ga", "As", "In", "As", "As", "As", "In", "In", "In", "Ga", "Ga", "Ga", "Ga", "As", "As", "As", "As", "As", "In", "As", "In", "As", "In", "As", "In", "Ga", "As", "Ga", "As", "Ga", "As", "Ga", "As", "As", "In", "As", "In", "As", "In", "As", "In", "Ga", "As", "Ga", "As", "Ga", "As", "Ga", "As", "As", "In", "As", "In", "As", "In", "As", "In", "Ga", "As", "Ga", "As", "Ga", "As", "Ga", "As", "As", "As", "As", "In", "In", "As", "In", "In", "Ga", "Ga", "As", "Ga", "As", "Ga", "As", "As", "In", "Sr", "In", "As", "As", "Sr", "Sr", "Sr", "As", "Sr", "Si", "As", "Si", "Sr", "Sr", "Sr", "Si", "Sr", "Si", "Sr", "Sr", "Si", "Sr", "Sr", "Sr", "Sr", "Si", "Si", "Si", "Sr", "Sr", "Si", "Si", "Sr", "Sr", "Sr", "Sr", "Si", "Sr", "Sr", "Sr", "Sr", "Si", "Si"], "cartesian_positions_angstrom": [[0.778, 7.793, -16.891], [-5.723, 7.452, -16.525], [4.668, 7.697, -15.979], [-1.888, 4.387, -15.276], [2.636, 3.598, -15.124], [-1.499, 11.359, -15.335], [-3.745, 7.057, -14.189], [1.324, 10.046, -14.796], [0.787, 5.998, -14.367], [0.107, 2.007, -14.136], [3.162, 7.814, -13.409], [-3.081, 3.722, -12.914], [4.894, 5.061, -12.839], [-5.961, 7.15, -11.747], [-2.033, 7.44, -11.611], [-1.829, 1.539, -11.581], [-3.898, 5.745, -11.233], [2.034, 7.33, -11.417], [-0.055, 6.044, -11.145], [-8.069, 6.358, -10.912], [4.103, 4.754, -9.607], [2.204, 2.954, -9.508], [0.015, 4.492, -9.278], [-0.006, 10.485, -9.285], [-4.086, 4.509, -9.164], [-2.201, 8.963, -9.424], [2.106, 8.889, -9.33], [-2.048, 2.865, -9.309], [4.128, 5.839, -7.339], [0.014, 5.934, -7.249], [0.026, 11.862, -7.219], [-4.131, 5.973, -7.202], [-6.216, 7.325, -7.341], [-2.057, 7.338, -7.328], [6.217, 7.217, -7.24], [2.088, 7.279, -7.259], [-4.154, 4.557, -5.193], [2.077, 8.88, -5.193], [0.0, 10.478, -5.193], [-2.077, 8.88, -5.193], [0.0, 4.557, -5.193], [-2.077, 2.96, -5.193], [4.154, 4.557, -5.193], [2.077, 2.96, -5.193], [-4.154, 5.92, -3.116], [2.077, 7.283, -3.116], [-8.308, 5.92, -3.116], [-2.077, 7.283, -3.116], [0.0, 5.92, -3.116], [6.231, 7.283, -3.116], [4.154, 5.92, -3.116], [-6.231, 7.283, -3.116], [-4.154, 4.557, -1.038], [2.077, 8.88, -1.038], [0.0, 10.478, -1.038], [-2.077, 8.88, -1.038], [0.0, 4.557, -1.038], [-2.077, 2.96, -1.038], [4.154, 4.557, -1.038], [2.077, 2.96, -1.038], [-4.154, 5.92, 1.038], [2.077, 7.283, 1.038], [-8.308, 5.92, 1.038], [-2.077, 7.283, 1.038], [0.0, 5.92, 1.038], [6.231, 7.283, 1.038], [4.154, 5.92, 1.038], [-6.231, 7.283, 1.038], [-4.154, 4.557, 3.116], [2.077, 8.88, 3.116], [0.0, 10.478, 3.116], [-2.077, 8.88, 3.116], [0.0, 4.557, 3.116], [-2.077, 2.96, 3.116], [4.154, 4.557, 3.116], [2.077, 2.96, 3.116], [-4.154, 5.92, 5.193], [2.077, 7.283, 5.193], [-8.308, 5.92, 5.193], [-2.077, 7.283, 5.193], [0.0, 5.92, 5.193], [6.231, 7.283, 5.193], [4.154, 5.92, 5.193], [-6.231, 7.283, 5.193], [0.028, 10.406, 7.086], [0.014, 4.534, 7.205], [-4.162, 4.603, 7.352], [-2.099, 2.99, 7.251], [-2.135, 8.92, 7.256], [4.088, 4.611, 7.371], [2.132, 8.788, 7.354], [2.073, 2.835, 7.372], [0.019, 11.781, 9.093], [-0.362, 5.919, 9.242], [6.374, 7.442, 9.434], [-4.136, 5.989, 9.506], [-2.125, 7.568, 9.476], [4.585, 5.797, 9.563], [1.774, 7.354, 9.563], [-6.287, 7.236, 9.613], [0.13, 9.398, 10.394], [1.882, 4.247, 10.681], [-1.306, 4.088, 11.103], [-3.737, 4.869, 11.713], [4.54, 4.861, 11.857], [7.139, 6.359, 12.21], [3.288, 7.881, 12.384], [-2.226, 7.983, 12.621], [0.718, 9.439, 12.956], [-5.898, 6.572, 13.042], [0.179, 3.264, 13.156], [0.325, 5.738, 13.182], [0.112, 10.881, 14.683], [2.736, 4.526, 14.695], [-2.304, 4.686, 14.713], [0.544, 7.692, 15.534], [-3.962, 7.598, 15.755], [-0.315, 1.78, 15.848], [4.265, 7.712, 16.027], [-5.807, 4.755, 16.702], [-2.24, 10.502, 16.633], [0.156, 4.7, 17.321], [2.447, 6.807, 18.556], [-2.136, 6.834, 18.393], [-2.274, 2.519, 18.718], [2.465, 2.523, 18.405], [0.104, 9.373, 18.638], [0.109, 11.83, 18.691], [0.116, 4.659, 19.734], [-2.174, 10.672, 20.712], [-5.896, 4.628, 20.703], [-4.165, 7.682, 21.36], [4.14, 7.591, 21.47], [0.452, 1.687, 21.393], [0.107, 7.637, 21.307], [2.447, 4.699, 22.055], [-2.243, 4.63, 22.115], [0.094, 10.571, 23.147], [-5.966, 6.76, 24.723], [6.431, 6.942, 24.441], [-2.253, 8.327, 24.105], [2.411, 8.301, 24.276], [0.15, 3.519, 23.986], [0.081, 5.945, 24.08]]}}], "notes_on_the_results": {"notes": ["in cell 1 the two interfaces together are rich in the semiconductor's anions, as the search could choose among a face's endings and add atoms; a real contact with fewer to draw on could have another barrier", "at electron barriers under 0.17 eV the Fermi level is inside r²SCAN's own conduction band, whose electrons may hold the barrier up", "in its cell the two crystals have mixed, so the interface isn't abrupt: the barrier there is that of the mixed layer found, and not of the contact's own crystal and face, and the interface energy includes the heat of that reaction, as far as this thin cell and short search let it go", "the search could add or remove atoms at the chemical potentials given, as if from a reservoir, and the interface energy includes what that gained; had the two crystals been their only source, with pure elements left over or the alloy's proportions shifted, the same cells would give −0.44 J/m², or less if those elements reacted in turn", "the calculated gap is 0.2 to 0.4 eV narrower than the measured one"]}, "run_times": ["structure search with the learned potential PET-MAD (144 atoms): 374 s on 16 vCPUs (Intel Xeon).", "r²SCAN relaxation of a contact's cell in our DFT code (144 atoms): 122 s on 32 vCPUs (AMD EPYC).", "r²SCAN single point of a contact's cell in our DFT code (144 atoms): 165 s on 32 vCPUs (AMD EPYC).", "r²SCAN single point of the bulk semiconductor in our DFT code (4 atoms): 7 s on 16 vCPUs (Intel Xeon).", "r²SCAN single points of the bulk references in our DFT code, 6 runs (1 to 16 atoms): 3 to 15 s each on 8 vCPUs (AMD EPYC, Intel Xeon).", "r²SCAN single points of the bulk references in our DFT code (2 atoms): 4 s on 16 vCPUs (AMD EPYC)."]}